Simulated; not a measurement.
{"formula": "Ba(PF6)F", "space_group": "P-1", "property": "refractive index and optical absorption", "method": {"name": "r²SCAN by independent particles, moved to HSE06's gap, without excitons, local fields, phonons or spin–orbit coupling", "program": "dft", "known_error": "In our tests on 54 crystals with direct gaps over 1.2 eV, it missed the refractive index measured below the gap by 3% on average, while Abbe numbers were about a quarter too high, and absorption near the edge was often only half the measured."}, "notes": ["The onsets rest on HSE06's gap, which is too narrow in such halides, and leave out excitons, which lower a real edge and so take back part of that error. In our tests on five, that gap lay from 1.5 eV under the measured edge of absorption to 0.3 above it.", "The remaining notes are on the crystal's structure and ground state.", "The gap of a halide in r²SCAN is typically 25 to 35% too narrow, by our tests."], "structure": {"cell": {"a": 4.705, "b": 7.306, "c": 7.516, "alpha": 106.23, "beta": 102.12, "gamma": 90.3}, "sites": [["Ba", "2i", 0.1691, 0.3317, 0.2772], ["P", "2i", 0.3576, 0.1907, 0.7951], ["F", "2i", 0.1096, 0.0691, 0.8459], ["F", "2i", 0.1492, 0.1808, 0.5941], ["F", "2i", 0.2149, 0.386, 0.8942], ["F", "2i", 0.2837, 0.5905, 0.5946], ["F", "2i", 0.3951, 0.6865, 0.2478], ["F", "2i", 0.4367, 0.7954, 0.9973], ["F", "2i", 0.5048, 0.0045, 0.2964]], "relaxed_in": "r²SCAN", "starting_structure": "a guess, made by putting other elements into another crystal's structure, and relaxing or resizing it with learned potentials"}, "values": {"refractive_index_at_long_wavelengths": 1.45, "electronic_permittivity": 2.11, "refractive_index_at_589_nm": 1.46, "refractive_index_at_589_nm_by_polarisation": {"at 24° from b": 1.44, "at 57° from c": 1.46, "at 28° from a": 1.47}, "birefringence_at_long_wavelengths": 0.027, "birefringence_at_589_nm": 0.028, "abbe_number": 120, "onset_of_direct_absorption_at_1_per_μm_eV": 9.27, "onset_above_band_gap_eV": 0.59, "onset_of_direct_absorption_at_10_per_μm_eV": 10.82, "direct_absorption_at_589_nm_per_μm": 0, "efficiency_of_an_ideal_solar_cell_0.5_μm_thick_by_direct_absorption_percent": 0.0}, "ground_state": {"method": "r²SCAN", "program": "dft", "energy_above_hull_meV_per_atom": 0, "magnetic_order": "none"}, "notes_on_the_results": {"notes": ["Every transition is moved up by 1.30 eV, which makes the least direct gap 8.69 eV, as in HSE06. That is also its band gap.", "The transition across r²SCAN's least direct gap, at Γ, is weak: its Kane energy 2|p|²/m is 0.18 eV, as a mean over polarisations. The first transition at that point whose mean Kane energy is 1 eV or more lies 2.21 eV higher.", "Direct absorption that is under 1 per μm, but can still matter in a thick piece, begins at the least direct gap of 8.69 eV.", "Some polarisation reaches 1 per μm at 9.12 eV, and at 9.71 eV all of them do, a spread of 0.59 eV. The first polarisation lies at 44° from b and the last at 28° from a, 71° apart.", "Up to 16 eV, the mean ε₂, smoothed, has peaks of 2.3 at 12.3 eV and 1.4 at 15.1 eV."]}, "run_times": {"this_property": ["HSE06 single point with band energies (18 atoms, 24 k-points, bands at 4 k-points): 12 s on 16 vCPUs (AMD EPYC).", "r²SCAN single point with independent-particle optics, 2 runs (18 atoms, 72 k-points): 10 s (1 k-point for the optics, 50 empty bands) and 4.2 min (70 empty bands) on 16 vCPUs (AMD EPYC).", "Together these used 72 vCPU-minutes."]}}